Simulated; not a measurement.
{"material": "amorphous SiO₂/largely crystalline HfO₂ with an oxide layer of Al, at 3.6×10¹⁴ cations/cm²", "family": "thinner and thicker dipole layers between amorphous silica and largely crystalline hafnia", "design": {"dopant": "Al", "codopant": null, "share": 50, "cations": 4}, "added_cations_1e14_per_cm2": {"Al": 3.63}, "method": "Learned potentials made this structure. NEP89 quenched the two films, and PET-MAD relaxed them, and then, with every mass set to 25 u, melted the middle of the stack at 5000 K, held it at 3200 K for 4.5 ps, cooled it to 1400 K in 9 ps and then to 100 K, and relaxed it. r²SCAN at 500 eV (PAW, Γ point, dipole correction) then relaxed it for up to 12 steps, towards 0.12 eV/Å. Atoms tagged 0 stayed where the potentials put them, and those tagged 2 moved as one body. The undoped stacks' and crystalline oxides' values were calculated beforehand in the DFT code, with the same PAW files. A threshold shift is the vacuum step of a blank, which is the same stack with a layer of HfO₂, less this stack's. The blank's layer has as many cations as this one. What HSE06 adds to the blank is taken from a blank with eight. No cell was tested for whether bonds still join the silica to the hafnia.", "check_against_measurements": "At this dose the method failed its check. With La, Al and Y, mean shifts from the blank were 0.165 V off, where predicting no shift gives 0.166, though the three came out in the measured order. From the stack with no layer, which wasn't the check's zero, they were 0.05 V off. The measured values were interpolated or scaled from other doses, and the other elements and quantities are unchecked at this one. Measured with Al alone, in other stacks: +40 mV for each 10¹⁴/cm² (Suarez-Segovia et al., IEEE Electron Device Letters), and +0.12 V for 0.56 nm of its oxide (Zheng et al., IEEE Transactions on Electron Devices, 2022).", "limits": "There is no silicon channel, gate metal or fixed charge, and the layer was put at the interface by hand. The potentials have no explicit long-range electrostatics. PET-MAD's energies favour large dipoles more than r²SCAN's do, so it probably exaggerates differences between layers. The slab's free faces can set its gap. The melt's height is fixed by an assumed volume for each oxide, which the added thickness mostly repeats.", "note": "This is one small glass. Its step scatters from glass to glass by 0.6 to 1.2 V, depending on the layer, so only the mean of many is a prediction. A state's shares are as the DFT code divides it among the atoms, and another division would give other shares.", "zero_of_the_shifts": "The blank only adds HfO₂ to HfO₂, which should shift nothing, yet its vacuum step lies 0.21 ± 0.05 V from that of the stack with no layer, for an unknown cause. So the zero of these shifts is unsure by about that much, and those from the blank were mostly more negative than the measured ones.", "threshold_shift_of_all_cells_V": {"mean": 0.254, "standard_error": 0.081, "cells": 128, "mean_from_the_stack_with_no_layer": 0.468}, "r2SCAN": {"vacuum_step_hafnia_less_silica_eV": -1.791, "slab_gap_eV": 3.933, "highest_filled_state_shares": {"Si": 0.02, "O": 0.95, "Hf": 0.02, "Al": 0.01}, "lowest_empty_state_shares": {"Si": 0.0, "O": 0.39, "Hf": 0.61, "Al": 0.0}, "threshold_shift_V": 0.232, "largest_force_left_eV_per_angstrom": 0.532, "dopants": {"Al": {"effective_coordination_number": 3.79, "oxygen_bond_angstrom": 1.769, "share_of_its_oxygens_on_Si": 0.71, "share_of_its_oxygens_on_Hf": 0.43}}, "Si_O_Si_bridges": 40, "oxygens_on_one_Si": 16, "O_O_bonds": 0}, "structure_from_the_learned_potentials": {"cell_angstrom": [10.5, 10.5, 28.0], "elements": "Si O Si O Si O Si Si O O O Si O Si O O O Si O O O O Si O Si O O O O Si O O O O O O Si Si Si Si Si O O O O O Si O O O O O O O O O Si O O O Si Si O O O Si O Si O O Si Si O O Hf Hf O O Hf O Hf O O O O Hf Hf O Hf O Hf O O Hf O O O O O Hf O Hf O O O O Hf O O O O Hf O O Hf O O Hf Hf O O Hf O Hf Hf O Hf O O O Hf O O O Hf O O O O O O Hf Hf O O Al Al Al O Al O O O O", "tags": "0101000011111101111111011001100100101110100001111000001000010100110100101212211221211221122211122111212111112212111122111222121212212212221212221111111111", "positions_angstrom": [[3.743, 9.258, 7.486], [5.73, 3.48, 10.996], [0.996, 9.025, 6.644], [4.708, 9.789, 12.76], [5.669, 6.847, 7.652], [3.729, 0.395, 7.699], [1.188, 6.043, 6.325], [9.689, 3.949, 6.094], [8.438, 9.445, 13.107], [4.784, 1.521, 13.924], [0.473, 5.531, 14.879], [8.713, 1.579, 9.544], [1.481, 7.594, 10.571], [1.606, 3.894, 10.844], [6.398, 7.084, 9.077], [9.195, 7.003, 13.318], [3.771, 2.602, 16.429], [8.032, 7.978, 12.613], [0.365, 4.453, 9.977], [9.459, 0.799, 10.803], [8.362, 4.63, 15.485], [4.201, 1.456, 11.218], [3.985, 4.706, 6.446], [1.122, 2.372, 11.108], [5.124, 0.864, 12.414], [5.349, 4.508, 5.521], [6.988, 3.467, 7.354], [8.32, 3.022, 10.195], [6.682, 0.925, 12.092], [10.188, 5.199, 8.759], [9.614, 4.097, 7.721], [2.371, 10.481, 14.682], [8.946, 6.193, 9.044], [3.477, 3.138, 6.685], [1.805, 5.159, 11.848], [4.702, 2.614, 8.766], [6.876, 4.886, 16.203], [0.071, 6.95, 14.127], [4.438, 2.818, 10.33], [4.295, 1.884, 7.382], [7.303, 3.838, 11.202], [2.595, 9.152, 6.337], [4.532, 5.652, 7.697], [8.241, 4.316, 5.388], [0.747, 9.041, 8.255], [3.107, 3.729, 10.284], [2.171, 6.745, 11.8], [8.177, 7.846, 10.975], [1.484, 7.176, 13.257], [8.18, 1.117, 6.35], [0.695, 7.567, 5.978], [9.844, 1.242, 8.359], [0.072, 10.287, 6.156], [0.232, 5.026, 5.507], [1.451, 10.242, 10.43], [2.716, 5.594, 5.921], [6.854, 4.629, 6.203], [5.634, 1.477, 6.57], [7.288, 1.22, 8.761], [7.751, 3.697, 12.71], [9.772, 1.103, 6.708], [1.455, 1.188, 14.115], [5.046, 8.304, 7.149], [3.22, 8.6, 8.879], [7.333, 5.398, 10.852], [7.704, 6.666, 9.971], [6.85, 6.189, 6.713], [1.724, 8.87, 9.567], [0.929, 5.877, 7.936], [10.278, 2.436, 5.91], [0.567, 0.854, 11.243], [7.044, 1.832, 7.265], [7.001, 1.134, 18.218], [2.984, 3.005, 20.599], [4.281, 10.113, 14.847], [1.736, 6.497, 22.185], [5.839, 4.751, 22.609], [6.099, 9.387, 15.511], [3.1, 10.048, 18.52], [0.589, 4.748, 22.612], [1.736, 2.999, 22.185], [9.675, 10.012, 17.131], [8.234, 2.998, 20.6], [8.055, 1.659, 14.49], [0.61, 0.592, 12.83], [9.647, 8.247, 21.081], [6.986, 2.999, 22.186], [3.72, 4.728, 18.839], [3.04, 2.845, 18.176], [0.591, 8.248, 22.606], [4.398, 8.251, 21.081], [5.513, 10.001, 20.796], [1.154, 3.405, 17.437], [2.681, 6.424, 15.164], [3.729, 7.086, 11.892], [0.591, 1.25, 22.608], [8.233, 6.502, 20.599], [1.724, 8.469, 18.36], [9.327, 6.604, 16.972], [5.477, 8.162, 16.861], [3.032, 4.753, 22.558], [8.029, 6.512, 18.449], [0.262, 6.496, 20.796], [9.447, 1.275, 19.011], [1.422, 6.177, 17.15], [4.258, 8.185, 18.947], [8.151, 10.063, 18.509], [9.372, 8.145, 18.974], [0.264, 3.0, 20.795], [2.982, 9.998, 20.598], [0.352, 1.505, 15.248], [9.648, 4.747, 21.082], [6.068, 3.902, 15.202], [9.321, 4.848, 18.882], [0.098, 1.476, 17.141], [1.783, 0.982, 18.087], [8.283, 1.253, 22.557], [1.734, 9.998, 22.183], [0.115, 8.178, 17.231], [3.481, 4.826, 14.646], [3.933, 6.748, 16.765], [9.648, 1.25, 21.082], [5.84, 1.249, 22.611], [6.984, 6.5, 22.184], [7.955, 2.823, 18.548], [3.033, 8.249, 22.556], [2.929, 6.584, 18.475], [3.032, 1.251, 22.551], [3.985, 7.966, 14.491], [8.28, 4.75, 22.554], [4.398, 4.751, 21.082], [6.941, 4.456, 17.82], [8.283, 8.25, 22.558], [8.232, 10.001, 20.6], [10.261, 4.753, 16.711], [5.512, 3.0, 20.797], [2.983, 6.5, 20.599], [5.841, 8.252, 22.608], [6.95, 8.396, 18.266], [0.26, 9.998, 20.796], [0.404, 8.067, 15.269], [4.4, 1.249, 21.08], [6.986, 10.0, 22.186], [5.512, 6.502, 20.794], [6.52, 7.548, 12.967], [7.625, 3.317, 14.367], [7.967, 0.565, 13.207], [3.79, 3.057, 14.728], [9.194, 2.926, 17.022], [4.846, 7.957, 12.895], [4.152, 1.261, 19.0], [6.663, 6.467, 16.547], [2.348, 2.493, 13.848], [3.974, 9.661, 16.814]]}, "structure_after_r2SCAN": {"cell_angstrom": [10.5, 10.5, 28.0], "elements": "Si O Si O Si O Si Si O O O Si O Si O O O Si O O O O Si O Si O O O O Si O O O O O O Si Si Si Si Si O O O O O Si O O O O O O O O O Si O O O Si Si O O O Si O Si O O Si Si O O Hf Hf O O Hf O Hf O O O O Hf Hf O Hf O Hf O O Hf O O O O O Hf O Hf O O O O Hf O O O O Hf O O Hf O O Hf Hf O O Hf O Hf Hf O Hf O O O Hf O O O Hf O O O O O O Hf Hf O O Al Al Al O Al O O O O", "tags": "0101000011111101111111011001100100101110100001111000001000010100110100101212211221211221122211122111212111112212111122111222121212212212221212221111111111", "positions_angstrom": [[3.743, 9.258, 7.486], [5.709, 3.413, 11.0], [0.996, 9.025, 6.644], [4.605, 9.689, 12.788], [5.669, 6.847, 7.652], [3.729, 0.395, 7.699], [1.188, 6.043, 6.325], [9.689, 3.949, 6.094], [8.342, 9.291, 13.172], [4.742, 1.414, 13.887], [0.275, 5.403, 14.949], [8.709, 1.549, 9.537], [1.412, 7.533, 10.516], [1.563, 3.818, 10.846], [6.398, 7.084, 9.077], [8.987, 6.806, 13.336], [3.498, 2.475, 16.401], [7.913, 7.852, 12.616], [0.368, 4.404, 9.941], [9.415, 0.713, 10.778], [7.869, 4.431, 15.452], [4.176, 1.367, 11.183], [3.985, 4.706, 6.446], [1.06, 2.304, 11.072], [5.059, 0.735, 12.388], [5.349, 4.508, 5.521], [6.988, 3.467, 7.354], [8.332, 2.985, 10.209], [6.62, 0.756, 12.056], [10.188, 5.199, 8.759], [9.614, 4.097, 7.721], [2.287, 10.337, 14.575], [8.946, 6.193, 9.044], [3.477, 3.138, 6.685], [1.682, 5.088, 11.865], [4.702, 2.614, 8.766], [6.359, 4.616, 16.118], [-0.158, 6.791, 14.172], [4.418, 2.754, 10.335], [4.295, 1.884, 7.382], [7.279, 3.781, 11.187], [2.595, 9.152, 6.337], [4.532, 5.652, 7.697], [8.241, 4.316, 5.388], [0.747, 9.041, 8.255], [3.09, 3.669, 10.354], [1.988, 6.68, 11.785], [8.138, 7.796, 10.987], [1.212, 7.089, 13.221], [8.18, 1.117, 6.35], [0.695, 7.567, 5.978], [9.844, 1.242, 8.359], [0.072, 10.287, 6.156], [0.232, 5.026, 5.507], [1.441, 10.184, 10.45], [2.716, 5.594, 5.921], [6.854, 4.629, 6.203], [5.634, 1.477, 6.57], [7.288, 1.22, 8.761], [7.675, 3.581, 12.705], [9.772, 1.103, 6.708], [1.394, 1.095, 14.096], [5.046, 8.304, 7.149], [3.22, 8.6, 8.879], [7.322, 5.34, 10.832], [7.688, 6.624, 9.966], [6.85, 6.189, 6.713], [1.714, 8.838, 9.556], [0.929, 5.877, 7.936], [10.278, 2.436, 5.91], [0.516, 0.786, 11.23], [7.044, 1.832, 7.265], [6.505, 0.924, 18.118], [2.422, 2.785, 20.538], [4.204, 10.129, 14.889], [1.173, 6.277, 22.124], [5.276, 4.532, 22.548], [5.862, 9.268, 15.703], [2.631, 9.848, 18.442], [0.026, 4.528, 22.551], [1.173, 2.78, 22.124], [9.194, 9.803, 17.063], [7.671, 2.779, 20.538], [7.897, 1.501, 14.476], [0.524, 0.54, 12.81], [9.085, 8.027, 21.02], [6.423, 2.78, 22.125], [3.211, 4.54, 18.794], [2.591, 2.657, 18.085], [0.029, 8.028, 22.545], [3.835, 8.031, 21.02], [4.95, 9.781, 20.735], [0.726, 3.224, 17.373], [2.54, 6.328, 14.864], [3.53, 7.015, 12.023], [0.028, 1.03, 22.547], [7.67, 6.283, 20.538], [1.23, 8.335, 18.308], [8.727, 6.442, 16.855], [4.948, 7.933, 16.811], [2.469, 4.533, 22.496], [7.503, 6.34, 18.375], [-0.301, 6.276, 20.735], [8.932, 1.036, 18.945], [0.588, 5.982, 17.611], [3.734, 7.964, 18.88], [7.628, 9.857, 18.4], [8.834, 7.927, 18.92], [-0.299, 2.78, 20.734], [2.42, 9.779, 20.537], [0.246, 1.341, 15.213], [9.086, 4.528, 21.021], [5.627, 3.604, 15.041], [8.74, 4.62, 18.796], [-0.358, 1.229, 17.018], [1.323, 0.787, 17.972], [7.72, 1.033, 22.496], [1.172, 9.778, 22.122], [-0.378, 7.929, 17.232], [3.396, 4.754, 14.463], [3.238, 6.598, 16.702], [9.086, 1.03, 21.02], [5.278, 1.03, 22.55], [6.422, 6.281, 22.123], [7.492, 2.596, 18.465], [2.47, 8.03, 22.495], [2.333, 6.378, 18.464], [2.47, 1.032, 22.49], [3.968, 7.832, 14.553], [7.717, 4.531, 22.493], [3.835, 4.531, 21.021], [6.37, 4.106, 17.683], [7.721, 8.03, 22.496], [7.67, 9.781, 20.539], [9.815, 4.572, 16.761], [4.949, 2.78, 20.736], [2.42, 6.28, 20.538], [5.278, 8.033, 22.547], [6.419, 8.145, 18.227], [-0.303, 9.779, 20.734], [0.151, 7.905, 15.309], [3.838, 1.03, 21.019], [6.424, 9.78, 22.125], [4.949, 6.282, 20.733], [6.389, 7.443, 12.911], [7.33, 3.114, 14.309], [7.893, 0.416, 13.183], [3.79, 3.009, 14.726], [8.769, 2.705, 16.959], [4.738, 7.887, 12.918], [3.649, 1.061, 18.951], [6.031, 6.172, 16.48], [2.309, 2.395, 13.87], [3.585, 9.516, 16.756]]}, "run_times": ["melt and quench of 2 cells with the learned potential PET-MAD, 64 runs (154 atoms): 1,910 to 7,190 s each on 4 vCPUs (AMD EPYC, Intel Xeon).", "r²SCAN relaxation, 128 runs (154 atoms): 103 to 840 s each on 16 vCPUs (AMD EPYC, Intel Xeon).", "HSE06 single point, 4 runs (154 atoms): 361 to 595 s each on 16 vCPUs (AMD EPYC)."]}